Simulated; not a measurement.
{"material": "amorphous Nd₀.₅Zr₀.₅O₁.₅N₀.₁₇ on GaN", "family": "amorphous insulators on GaN and silicon carbide", "design": {"channel": "GaN", "host": "Nd", "guest": "Zr", "share": 0.5, "nitrogen": 0.1}, "what": "band alignment of amorphous Nd₀.₅Zr₀.₅O₁.₅N₀.₁₇ on GaN(0001)", "method": "The line-up is the mean of 10 stacks in r²SCAN, and the insulator's edges are the median of 6 vibrating cells in dielectric-dependent PBE0. All were quenched with the learned potential PET-MAD. The channel's edges are HSE06's, with spin–orbit coupling. The code is our DFT code, but for the channel's lattice and spin–orbit shift and the permittivity, which are VASP's. The interfaces are abrupt, with no interlayer. A stack has a gap if r²SCAN gives it over 0.3 eV at its one k-point. The others are averaged in, and the barriers are unsound if they are the majority. The optical permittivity is from r²SCAN in VASP.", "check_against_measurements": {"summary": "Barriers for holes were compared with 18 photoemission values from three groups, mostly of simple oxides on GaN. A change of insulator within one group's values was 0.63 eV off, against 1.03 eV for predicting no change, but among the metal oxides alone it was hardly better than predicting no change. Barriers for electrons failed the same check (1.6 eV off, no better than no change), and oxynitrides, the interface's own dipole and the other properties are unchecked.", "properties": {"barrier for holes": {"bar": "missed, with an error in a change of 0.63 eV, where 0.5 was allowed and predicting no change gives 1.03", "least_change_taken_as_resolved": "0.65 eV"}}, "failed": {"barrier for electrons": "an error in a change of 1.63 eV, against a bar of 0.50 and 1.60 for predicting no change"}}, "known_limit": "Against 12 measured cases on GaN and SiC, ten of this method's conduction edges were within about 0.8 eV, as often high as low. MgO's was about 3 eV too low, and that of an oxide of Al and Ti 1.5 eV too high. So a change in the barrier for electrons between insulators was no better than predicting none. Where our DFT code holds a lanthanide's 4f shell in the core, it uses pslibrary's PAW files with an added f projector. That projector was set by agreement with VASP, so a repeat in VASP isn't wholly independent.", "caveats": ["The learned potential treated Nd as La. DFT has Nd with its 4f shell in the core, so the edges leave out any 4f levels.", "By our own rule, a cell is partly crystallised if its cations' strongest Bragg peak is over half a perfect crystal's. Glassy ones have 0.15 to 0.4 of it, and some lie between.", "The hybrid's gaps of these glasses can miss those of real films by about 2 eV either way. Silica's is 9.9 eV against a measured 8.9 (Afanas'ev and Stesmans, 2000), and MgO's barriers on GaN are 2.3 eV for holes and 0.1 for electrons, against a measured 1.2 and 2.8 (Supardan and colleagues, 2019)."], "against_photoemission": "This very pair wasn't compared. In the check's ZrO₂ on GaN, the insulator's conduction edge over the channel's valence edge is 0.32 eV below one group's measured value, and the barrier for holes is 0.75 eV above one group's measured value. Nitrogen moves the valence edge, and this design may miss by another amount.", "percent_of_stacks_with_a_gap": 100.0, "channel_gap_ev": 3.154, "values": {"electron_barrier_ev": 1.546, "hole_barrier_ev": 0.153, "insulator_gap_ev": 4.853, "density_g_cm3": 6.004, "optical_permittivity": 4.51}, "standard_errors_of_sampling": {"electron_barrier_ev": 0.097, "hole_barrier_ev": 0.127, "insulator_gap_ev": 0.095, "density_g_cm3": 0.089, "optical_permittivity": 0.077}, "partly_crystallised_but_counted_with_the_rest": {"stacks": "0 of 10", "cells_of_the_glass": "0 of 6"}, "definitions": "The barrier for holes is the channel's valence edge less the insulator's, and that for electrons is the insulator's conduction edge less the channel's. By our own rule, the glass's valence edge passes over one filled level for every 20 anions, which in oxides usually puts it 0.2 to 0.7 eV under the highest, and with nitrogen can put it further. Its conduction edge passes over up to as many empty levels that are spread over fewer than ten atoms.", "run_times": ["r²SCAN and HSE06 on the channel's crystal in our DFT code (4 atoms): 11 s on 16 vCPUs (Intel Xeon).", "melt, quench and vibrations of the glass with PET-MAD, 6 runs (96 atoms): 1,385 to 1,803 s each on 4 vCPUs (AMD EPYC).", "r²SCAN relaxation of the glass in our DFT code, 6 runs (96 atoms): 345 to 638 s each on 16 vCPUs (AMD EPYC, Intel Xeon).", "levels of the glass in our DFT code, once with HSE06 and twice with dielectric-dependent PBE0, 6 runs (96 atoms): 207 to 460 s each on 16 vCPUs (AMD EPYC, Intel Xeon).", "melt and quench of the insulator on the channel with PET-MAD, 10 runs (278 atoms): 1,035 to 2,094 s each on 16 vCPUs (AMD EPYC).", "r²SCAN relaxation of the stack in our DFT code, 10 runs (368 atoms): 467 to 1,259 s each on 16 vCPUs (AMD EPYC, Intel Xeon)."]}